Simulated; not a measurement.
{"formula": "CrRuAs", "space_group": "P-62m", "property": "Bader charges", "method": {"name": "r²SCAN, with Bader's analysis of the density", "program": "our DFT code", "known_error": "In our tests on over 100 crystals, our DFT code's and VASP's mean charges of an element differed by 0.01 e in the median, and by about 0.3 e at most, in perchlorates, where our DFT code's match a calculation with all the electrons."}, "notes": ["Sites are numbered by element in the order of the structure's list, and are given only where an element's atoms differ by 0.05 e or more.", "A Bader charge is not an oxidation state: in a salt it's usually smaller, and in an alloy it also counts how the atoms share the space.", "Our own script averages the atoms' charges, and gives any maximum of the density on a bond between two like atoms of a non-metal or metalloid to those atoms.", "Electrons between the atoms, as in an electride, count as an atom's unless the density has a maximum there.", "The remaining notes are on the crystal's structure and ground state.", "r²SCAN puts the magnetic metals Cr, Fe and Co too low in energy beside many of their compounds, so one that has been made can seem unstable, most of all where that element is among its competing phases.", "r²SCAN can give a metal moments that are too large, or that the real one lacks, and can choose the wrong order.", "r²SCAN's large moments on Cr made several metals' volumes over 5% too large in our tests."], "caution": "The crystal's structure or ground state is in some doubt; see the notes after the results.", "structure": {"cell": {"a": 6.412, "c": 3.721}, "sites": [["Cr", "3f", 0.4062, 0, 0], ["Ru", "3g", 0.7449, 0, 0.5], ["As", "1a", 0, 0, 0], ["As", "2d", "1/3", "2/3", 0.5]], "relaxed_in": "r²SCAN", "starting_structure": "a calculated one from the Open Quantum Materials Database"}, "values": {"mean_charges_e": {"Cr": 0.98, "Ru": -0.36, "As": -0.62}, "charges_of_unlike_sites_e": {"As1": -0.43, "As2": -0.71}, "mean_basin_volumes_Å3": {"Cr": 11.1, "Ru": 16.5, "As": 16.6}}, "ground_state": {"method": "r²SCAN", "program": "our DFT code", "energy_above_hull_meV_per_atom": 30, "magnetic_order": "antiferromagnetic"}, "notes_on_the_results": {"notes": ["The remaining notes are on the crystal's structure and ground state.", "The crystal lies 30 meV per atom above another structure of this formula, one from the Materials Project in space group Pnma.", "A non-collinear magnetic order, of which none was calculated, is likely to be lower.", "In its magnetic order, a distortion shifts atoms by up to 0.04 Å, which is averaged out in the structure that is given."]}, "run_times": {"this_property": ["Our DFT code, r²SCAN single point with Bader charges (18 atoms, 448 k-points, spin-polarised): 2.8 min on 16 vCPUs (AMD EPYC)."]}}